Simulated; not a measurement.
{"formula": "C8H10N4NiO6S2", "space_group": "P-1", "property": "band gap", "method": {"name": "HSE06, without phonons or spin–orbit coupling", "program": "dft", "known_error": "In our tests on 44 magnetic insulators of 3d metals, HSE06 missed the measured gap, mostly an edge of absorption, by 0.7 eV on average, and was usually too wide."}, "notes": ["The least direct gap is taken within one spin.", "Excitations within a partly filled d shell can absorb light far below this gap.", "Coordinates of k are in the reciprocal axes of the conventional cell.", "The remaining notes are on the crystal's structure and ground state.", "r²SCAN+rVV10 can choose the wrong magnetic order, or give one to a crystal that really has none."], "caution": "The crystal's structure or ground state is in some doubt; see the notes after the results.", "structure": {"cell": {"a": 6.906, "b": 6.887, "c": 7.143, "alpha": 91.32, "beta": 104.16, "gamma": 114.19}, "sites": [["Ni", "1a", 0, 0, 0], ["C", "2i", 0.1091, 0.8006, 0.6556], ["C", "2i", 0.1833, 0.6509, 0.7294], ["C", "2i", 0.2609, 0.8027, 0.3833], ["C", "2i", 0.3102, 0.5899, 0.6379], ["O", "2i", -0.0042, 0.1174, 0.2715], ["O", "2i", 0.2321, 0.2917, 0.9896], ["O", "2i", 0.399, 0.4653, 0.7], ["N", "2i", 0.149, 0.8665, 0.4812], ["N", "2i", 0.3447, 0.6698, 0.467], ["H", "2i", 0.0884, 0.9709, 0.4149], ["H", "2i", 0.1536, 0.5911, 0.8627], ["H", "2i", 0.2924, 0.3328, 0.8773], ["H", "2i", 0.3548, 0.3644, 0.1065], ["H", "2i", 0.4379, 0.6214, 0.4007], ["S", "2i", 0.2991, 0.888, 0.1699]], "relaxed_in": "r²SCAN+rVV10", "starting_structure": "a measured one from the Crystallography Open Database"}, "values": {"band_gap_eV": 3.58, "gap_type": "indirect", "valence_top_at": "zone-boundary point k = (0.5, −0.5, 0)", "conduction_bottom_at": "Γ", "least_direct_gap_eV": 3.63, "least_direct_gap_at": "zone-boundary point k = (0.5, −0.5, 0)"}, "ground_state": {"method": "r²SCAN+rVV10", "program": "dft", "energy_above_hull_meV_per_atom": 128, "band_gap_eV": 2.2, "magnetic_order": "ferromagnetic", "kind_of_order_is_decided_in_this_method": false}, "notes_on_the_results": {"notes": ["Both edges belong to the minority spin.", "The remaining notes are on the crystal's structure and ground state.", "The magnetic order is undecided, since the lowest states are too close to rank with confidence.", "The gap depends on the order: in r²SCAN+rVV10 and on the same k-points, another state, with opposed spins and no net moment, has a gap that is 0.06 eV wider."]}, "run_times": {"this_property": ["HSE06 single point with band energies (31 atoms, 3×3×3 k-mesh, bands at 7 k-points, spin-polarised): 64 s on 16 vCPUs (AMD EPYC)."]}}